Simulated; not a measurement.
{"formula": "Sm8CoGa3", "space_group": "P6_3mc", "property": "Bader charges", "method": {"name": "r²SCAN, with Bader's analysis of the density", "program": "our DFT code", "known_error": "In our tests on ten compounds of lanthanides with 4f in the core, our DFT code's charge on the lanthanide was 0.03 to 0.08 e higher than VASP's, and no other element's differed by more."}, "notes": ["Sites are numbered by element in the order of the structure's list, and are given only where an element's atoms differ by 0.05 e or more.", "A Bader charge is not an oxidation state: in a salt it's usually smaller, and in an alloy it also counts how the atoms share the space.", "Our own script averages the atoms' charges, and gives any maximum of the density on a bond between two like atoms of a non-metal or metalloid to those atoms.", "The remaining notes are on the crystal's structure and ground state.", "Sm is calculated as trivalent, with its 4f electrons held in the core, so their moment and levels are left out. Its PAW file is pslibrary's, regenerated with an added f projector that was set by agreement with VASP.", "r²SCAN can choose the wrong magnetic order, or give one to a crystal that really has none."], "caution": "The crystal's structure or ground state is in some doubt; see the notes after the results.", "values": {"mean_charges_e": {"Sm": 1.02, "Co": -2.21, "Ga": -1.98}, "charges_of_unlike_sites_e": {"Sm1": 1.07, "Sm2": 0.99, "Sm3": 1.02, "Sm4": 1.02}, "mean_basin_volumes_Å3": {"Sm": 23.3, "Co": 28.4, "Ga": 34.5}}, "structure": {"cell": {"a": 10.225, "c": 7.028}, "sites": [["Sm", "2a", 0, 0, 0], ["Sm", "2b", "1/3", "2/3", 0.1028], ["Sm", "6c", 0.1714, 0.8286, 0.7821], ["Sm", "6c", 0.463, 0.537, 0.4829], ["Co", "2b", "1/3", "2/3", 0.7161], ["Ga", "6c", 0.164, 0.836, 0.2329]], "relaxed_in": "r²SCAN", "starting_structure": "a calculated one from the Materials Project"}, "ground_state": {"method": "r²SCAN", "program": "our DFT code", "energy_above_hull_meV_per_atom": 0, "magnetic_order_without_4f_moments": "antiferromagnetic", "kind_of_order_is_decided_in_this_method": false}, "notes_on_the_results": {"notes": ["The remaining notes are on the crystal's structure and ground state.", "The magnetic order is undecided, since the lowest states are too close to rank with confidence.", "Calculated moments can open a gap as narrow as this crystal's in one that is really a metal, as r²SCAN's do in TaSe₂, though a real gap may also be wider."]}, "run_times": {"this_property": ["Our DFT code, r²SCAN single point with Bader charges (48 atoms, 100 k-points, spin-polarised): 15 min on 16 vCPUs (AMD EPYC)."]}}